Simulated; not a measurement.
{"formula": "NiPd2", "space_group": "Pnma", "property": "orbital make-up of the electronic states", "method": {"name": "r²SCAN, with Löwdin's projections of the states", "program": "our DFT code", "known_error": "In our tests on 61 crystals, our DFT code and VASP agreed within 0.05 eV on a centre and 1 point on a share nine times in ten, but another choice of orbitals often changes a share by 10 to 60% of itself, and typically moves a centre by 0.1 eV, or by 0.3 for an early metal's d and 0.7 for a metal's p."}, "notes": ["Our DFT code projects the states on free atoms' orbitals, made orthogonal by Löwdin's method, and our own script averages over energy, so counts and shares are approximate.", "A shell's centre is the mean energy of the middle 80% of its filled states, over all its element's atoms, and its marks are the means around their 10% and 90% points. Its count includes its share of the bonds, so a formally empty shell has one too.", "Energies are from the Fermi level, and states are counted down to −12 eV. A shell may have gaps between its marks, so its centre is a mean and needn't be a level. Weight in a distant band can pull a mark far out, and the centre too.", "Densities of states are of both spins, and are converged to about 5%, except beside narrow peaks and in dips. Those at the Fermi level are averaged over about 0.1 eV, so beside a steep edge they take in its tail.", "The rest of the states lies in shells that aren't named, such as most elements' outer s, or in no orbital, as between the atoms. Most metals' empty p shells aren't projected on, so their neighbours' counts and shares take in part of that weight.", "The remaining notes are on the crystal's structure and ground state.", "r²SCAN can give a metal moments that are too large, or that the real one lacks, and can choose the wrong order."], "caution": "The crystal's structure or ground state is in some doubt; see the notes after the results.", "values": {"filled_shells": {"Ni 3d": {"electrons_per_atom": 8.6, "centre_eV": -2.25, "lower_mark_eV": -4.3, "upper_mark_eV": -0.7}, "Pd 4d": {"electrons_per_atom": 9.3, "centre_eV": -2.88, "lower_mark_eV": -4.9, "upper_mark_eV": -0.8}}, "states_at_the_fermi_level_per_eV_per_atom": 0.71, "mean_states_per_eV_per_atom_in_ranges_from_the_fermi_level": {"−1.5 to 0 eV": 1.67, "−0.3 to 0 eV": 0.77, "0 to 0.3 eV": 0.78, "0 to 1.5 eV": 0.56}, "shares_at_the_fermi_level_percent": {"Pd 4d": 46, "Ni 3d": 39, "the rest": 15}, "states_at_the_fermi_level_per_eV_per_atom_of_its_element": {"Ni 3d": 0.84, "Pd 4d": 0.49}}, "structure": {"cell": {"a": 5.379, "b": 3.871, "c": 7.941}, "sites": [["Ni", "4c", 0.1391, 0.25, 0.0892], ["Pd", "4c", 0.0953, 0.25, 0.7647], ["Pd", "4c", 0.1422, 0.25, 0.4217]], "relaxed_in": "r²SCAN", "starting_structure": "a calculated one from the Alexandria database"}, "ground_state": {"method": "r²SCAN", "program": "our DFT code", "energy_above_hull_meV_per_atom": 27, "magnetic_order": "ferromagnetic"}, "notes_on_the_results": {"notes": ["Within 1.5 eV of the Fermi level the density of states, per eV and atom and averaged over about 0.1 eV, is highest (2.27) at −1.05 eV. Within 1.5 eV of the Fermi level it is lowest (0.26) at +1.25 eV.", "The remaining notes are on the crystal's structure and ground state.", "Another structure of this formula, one from Alexandria in space group I4/mmm, lies 23 meV per atom below the crystal."]}, "run_times": {"this_property": ["Our DFT code, r²SCAN single point with density of states (12 atoms, 560 k-points, 1,836-point k-mesh for the density of states, spin-polarised): 5.8 min on 16 vCPUs (Intel Xeon)."]}}